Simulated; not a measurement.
{"formula": "Na3LiP2O7", "space_group": "C222_1", "property": "lattice thermal conductivity", "of": {"temperature_K": 600}, "method": {"name": "the phonons' Boltzmann equation with three-phonon, four-phonon and isotope scattering, and wave-like tunnelling between branches, on forces from r²SCAN", "program": "The DFT code, phono3py 4.13 and FourPhonon 1.3, with our own scripts for the force constants", "known_error": "In our tests near 300 K, some in PBEsol, crystals that were too anharmonic for this method or had imaginary modes came out at 0.3 to 4 times the measured value."}, "notes": ["The crystal is taken as perfectly ordered, and any mixing of its elements on one kind of site, as in a solid solution, would usually lower the conductivity, and greatly if their masses differ widely.", "An element's sites are numbered in the order in which the structure lists them.", "Wavevectors q are in the reciprocal axes of the conventional cell.", "The remaining notes are on the crystal's structure and ground state.", "The gap in r²SCAN is typically 20 to 30% too narrow, by our tests."], "caution": "Some of these results are doubtful; see the notes after them.", "structure": {"cell": {"a": 5.485, "b": 9.108, "c": 12.2}, "sites": [["Na", "4a", 0.1544, 0, 0], ["Na", "8c", 0.1271, 0.3268, 0.8802], ["Li", "4b", 0, 0.0399, 0.25], ["P", "8c", 0.1419, 0.3326, 0.1481], ["O", "4b", 0, 0.4097, 0.25], ["O", "8c", 0.0429, 0.3254, 0.4442], ["O", "8c", 0.147, 0.0621, 0.6276], ["O", "8c", 0.227, 0.1821, 0.1871]], "relaxed_in": "r²SCAN", "starting_structure": "a calculated one from the Materials Project"}, "values": {"conductivity_W_per_m_K": null}, "ground_state": {"method": "r²SCAN", "program": "dft", "energy_above_hull_meV_per_atom": 0, "magnetic_order": "none"}, "notes_on_the_results": {"notes": ["The conductivity isn't settled, since the calculation gives its phonons a mean width of 16.1% of their frequencies, counting none as over 100%, which is too wide for the method, whose limit is 8%. That width may be the method's error, since the crystal has stiff bonds, with phonons up to 1196 cm⁻¹, and where such bonds swing, as in a molecular ion, this method can overstate four-phonon scattering. Without four-phonon scattering, whose calculated rates are unsure once they are so high, the mean width would be 7.2%. The fitted force constants give no imaginary phonon.", "The solution itself came to 0.93 W/(m K), as a mean over directions. That and the figures below may be far off, and count as no values. In our tests, crystals that were too anharmonic mostly came out at 0.4 to 0.9 times their measured conductivities, but CuI at 4 times. The force constants were fitted to the forces in 70 randomly displaced supercells, with Born charges found by perturbation theory with r²SCAN.", "By direction, the solution came to 1.02 W/(m K) along a, 0.82 along b and 0.97 along c.", "The heat capacity is 3.11 MJ/(m³ K). In displacements as large as classical thermal motion's, the cubic forces are 21% of the harmonic ones. The strongest bonds set that figure, which says little of a loosely held atom. Over all the modes, most of which carry little heat, the phonons' widths are on average 16.1% of their frequencies, and would be 7.2% without four-phonon scattering. Four-phonon collisions make 44% of the scattering of those that carry the heat.", "Half of the heat is carried by phonons below 88 cm⁻¹, and nine tenths below 585, in a spectrum that reaches 1196 and whose widest gap runs from 745 to 899. Half is carried by free paths of over 0.49 nm, in modes that hold 1.9% of the heat capacity. Half is carried by phonons that are faster than 1.8 km/s, and half by those that live longer than 0.29 ps. These medians follow whichever modes still carry the heat, so more scattering can raise them.", "By frequency, in steps of 100 cm⁻¹ from zero, the shares of the heat are 53, 18, 5, 3, 4, 8, 1, 0, 0 and 3%, with 3% above 1000. By branch, counted from the lowest at each wavevector, the first 6 carry 15, 19, 6, 6, 5 and 2%, and the other 72 together 48%.", "These are the 8 modes with the largest shares of the heat on this mesh of 210 wavevectors, each with its number of equivalent wavevectors, its frequency, speed and lifetime, and their joint share: branch 2 at q = (1/7, 1/5, 0), ×4, 38 cm⁻¹, 3.0 km/s, 2.0 ps, 3.8%; branch 2 at q = (0, 1/5, 1/3), ×4, 41 cm⁻¹, 3.3 km/s, 1.3 ps, 3.3%; branch 4 at q = (0, 0, 1/3), ×2, 55 cm⁻¹, 5.0 km/s, 0.83 ps, 3.2%; branch 3 at q = (0, 1/5, 0), ×2, 41 cm⁻¹, 5.3 km/s, 0.76 ps, 2.2%; branch 2 at q = (1/7, 0, 1/3), ×4, 45 cm⁻¹, 3.2 km/s, 0.87 ps, 2.1%; branch 1 at q = (0, 0, 1/3), ×2, 24 cm⁻¹, 3.0 km/s, 1.6 ps, 2.1%; branch 2 at q = (1/7, 0, 0), ×2, 34 cm⁻¹, 3.6 km/s, 1.1 ps, 2.0%; branch 1 at q = (1/7, 1/5, 0), ×4, 37 cm⁻¹, 3.2 km/s, 0.91 ps, 1.9%. The modes nearest Γ also stand for the longer waves that the mesh misses, so their shares, and those of the lowest frequencies, depend on the mesh. The four-phonon rates are sampled at random, so the lifetime and share of a mode that is scattered mostly that way can be far off.", "It would be 25% higher without four-phonon scattering, the same with one isotope of each element, and the same by relaxation times, which treat every collision as resisting the flow. Tunnelling between modes gives 80% of it, or 0.75 W/(m K), which is left out of the shares of the heat above. Our own correction for the longest sound waves, which phono3py's mesh samples poorly, gives 3% of the conductivity. In grains of 100 nm, whose walls scatter every phonon, it is 0.93 W/(m K), or 100% as much. That includes 0.75 W/(m K) of tunnelling, which was calculated again with the walls' scattering added to the modes' widths. Of the heat in those grains, tunnelling aside, half is carried below 91 cm⁻¹ and nine tenths below 587, and the lowest three branches carry 39%. With tunnelling, the conductivity within such a grain is 1.01 W/(m K) along a, 0.82 along b and 0.96 along c. Tunnelling isn't calculated again for the mean values without four-phonon scattering and with one isotope of each element, but is held at 0.75 W/(m K).", "By the fitted force constants, the lowest optical mode at Γ is 57 cm⁻¹, with 67% of its kinetic energy on Na (54% on Na1 and 14% on Na2) and 24% on O (12% on O4); and the lowest mode of the waves that double the cell, at q = (0, 0, 1/2), is 37 cm⁻¹, moving the atoms mostly along b, with 44% of its kinetic energy on O (13% on O2 and 13% on O4), 31% on Na (19% on Na2 and 12% on Na1) and 23% on P. Under 40 cm⁻¹ the fit can be off by tens of cm⁻¹, and can hide a weak instability. A mode can be low because its atoms are heavy, so these shares needn't show which atom is held most loosely.", "At 600 K its phonons are strongly damped. Heat then also shifts their frequencies, which is left out, and can change the value by a third or more. The widths and the four-phonon share may be too high, and the conductivity too low, since the crystal has stiff bonds, with phonons up to 1196 cm⁻¹, and where such bonds swing, as in a molecular ion, this method can overstate four-phonon scattering.", "A separate calculation of its harmonic spectrum, by frozen waves, found no imaginary mode at its own wavevectors."]}, "run_times": {"this_property": ["Drawing of randomly displaced supercells: 3 s on 4 vCPUs (AMD EPYC).", "r²SCAN single point, 66 runs: from 6 s (78 atoms, 4 k-points) to 26 s (130 atoms, 2×2×2 k-mesh) on 16 vCPUs, summing to 12 min.", "r²SCAN single point, 8 runs (78 atoms, 3 k-points): 15 to 17 s each on 4 vCPUs (AMD EPYC), summing to 2.1 min.", "r²SCAN DFPT permittivity and Born charges with their ground state (26 atoms, 30 k-points, further k-points of its own for the field's response): 17 s on 16 vCPUs (AMD EPYC).", "phono3py and FourPhonon, phonon Boltzmann transport with three-phonon scattering and randomly sampled four-phonon processes, after a fit of force constants to given forces (26 atoms, 210 three-phonon q-points): 5.8 min on 16 vCPUs (Intel Xeon).", "Together these used 5.0 vCPU-hours."]}}